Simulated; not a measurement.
{"formula": "Mg6PdAg2", "space_group": "P-3m1", "property": "electric field gradients and quadrupole couplings", "method": {"name": "r²SCAN", "program": "our DFT code", "known_error": "In our tests on 74 crystals, 83 quadrupole couplings of various elements lay typically 10% from the measured ones, and within 25% four times in five, though small ones can be far off."}, "notes": ["The gradients are for atoms at rest. Vzz is the tensor's principal value of largest size. A coupling is the size of eQVzz/h, for the isotope's tabulated quadrupole moment Q (Stone, IAEA, INDC(NDS)-0833, 2021). A site's number counts its element's sites in the structure's order.", "The gradient at Pd is what is left of large parts that cancel. In our repeats of gradients over 0.3 × 10²¹ V/m² that passed our other checks, our DFT code's and VASP's sizes differed by over a quarter at 3 of 36 sites of Pd and 12 of 55 of Pt."], "caution": "Some of these results are doubtful; see the notes after them.", "structure": {"cell": {"a": 4.712, "c": 8.735}, "sites": [["Mg", "2c", 0, 0, 0.3041], ["Mg", "2d", "1/3", "2/3", 0.0903], ["Mg", "2d", "1/3", "2/3", 0.4426], ["Pd", "1a", 0, 0, 0], ["Ag", "2d", "1/3", "2/3", 0.7657]], "relaxed_in": "r²SCAN", "starting_structure": "a calculated one from the Alexandria database"}, "values": {"sites": {"Mg1": {"Vzz_1e21_V_per_m2": -0.07, "asymmetry": 0.0, "Vzz_axis": "along c (towards a neighbouring Pd)", "isotope": "25Mg", "quadrupole_coupling_size_MHz": 0.32, "highest_NQR_line_MHz": 0.096}, "Mg2": {"Vzz_1e21_V_per_m2": 0.54, "asymmetry": 0.0, "Vzz_axis": "along c (along its bonds to Ag and Mg)", "isotope": "25Mg", "quadrupole_coupling_size_MHz": 2.59, "highest_NQR_line_MHz": 0.778}, "Mg3": {"Vzz_1e21_V_per_m2": -0.45, "asymmetry": 0.0, "Vzz_axis": "along c (along its bonds to Ag and Mg)", "isotope": "25Mg", "quadrupole_coupling_size_MHz": 2.15, "highest_NQR_line_MHz": 0.646}, "Pd": {"Vzz_1e21_V_per_m2": 0.91, "asymmetry": 0.0, "isotope": "105Pd", "quadrupole_coupling_size_MHz": 14.5, "highest_NQR_line_MHz": 4.34}, "Ag": {"Vzz_1e21_V_per_m2": -0.63, "asymmetry": 0.0}}}, "ground_state": {"method": "r²SCAN", "program": "our DFT code", "energy_above_hull_meV_per_atom": 38, "magnetic_order": "none"}, "notes_on_the_results": {"notes": ["At Mg1, a coarser mesh of k-points changes the gradient by 10%.", "At Pd and Ag, a coarser mesh of k-points may change the gradient by up to a quarter, or by 0.04 × 10²¹ V/m² where it is small."]}, "run_times": {"this_property": ["Our DFT code, r²SCAN single point with electric field gradients, 2 runs (9 atoms): 9 s (1,536 k-points) and 11 s (2,890 k-points) on 16 vCPUs (AMD EPYC)."]}}